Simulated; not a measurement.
{"formula": "Na3EuBr6", "space_group": "R3", "property": "effective masses", "method": {"name": "r²SCAN+rVV10 without spin–orbit coupling or phonons, as the bare bands' conductivity masses, averaged over each edge's carriers at 300 K", "program": "The DFT code and BoltzTraP2 26.3.1"}, "notes": ["A carrier's mass is the harmonic mean over directions.", "The distance to the next band is the least at one k-point, among the states within 0.1 eV of the edge.", "The masses are averaged over magnetic domains.", "A density-of-states mass is that of one band with both spins which would hold as many carriers.", "Spin–orbit coupling on its heavy atoms can change the masses markedly.", "The moments are held in their order, which a real crystal may have lost at 300 K. Another order, even of nearly the same energy, can halve or double a heavy mass.", "Coordinates of k are in the reciprocal axes of the conventional cell.", "The remaining notes are on the crystal's structure and ground state.", "r²SCAN puts Eu's filled 4f levels too high, which narrows the gap of a compound of divalent Eu or closes it, and its volume can be 5% too small. It also binds trivalent Eu too weakly, by about 0.6 eV for each Eu atom beyond its usual error, in our test against measurement.", "Beside the open 4f shell of trivalent Ce, Eu or Yb, the gap in r²SCAN+rVV10 usually opens at the 4f levels, and was 4 to 8 times too narrow in our tests on five oxides.", "r²SCAN+rVV10 can choose the wrong magnetic order, or give one to a crystal that really has none."], "caution": "Some of these results are doubtful; see the notes after them.", "values": {"electron_mass_mₑ": 12, "electron_masses_by_direction_mₑ": {"in the ab plane": 9.8, "along c": 20}, "electron_density_of_states_mass_mₑ": 7.4, "effective_density_of_conduction_states_at_300_K_per_cm3": 5e+20, "conduction_bottom_at": "zone-boundary point k = (0, 0.5, 1)", "distance_to_the_next_conduction_band_of_its_spin_eV": 4.67, "distance_to_the_conduction_bottom_of_the_other_spin_eV": 4.31, "hole_mass_mₑ": 2.2, "hole_masses_by_direction_mₑ": {"in the ab plane": 3.3, "along c": 1.3}, "hole_density_of_states_mass_mₑ": 1.5, "effective_density_of_valence_states_at_300_K_per_cm3": 4.7e+19, "valence_top_at": "Γ", "distance_to_the_next_valence_band_of_its_spin_eV": 0.01, "distance_to_the_valence_top_of_the_other_spin_eV": 0.24}, "structure": {"cell": {"a": 7.282, "c": 19.964}, "sites": [["Na", "3a", 0, 0, 0], ["Na", "3a", 0, 0, 0.1934], ["Na", "3a", 0, 0, 0.494], ["Eu", "3a", 0, 0, 0.687], ["Br", "9b", 0.002, 0.6947, 0.5959], ["Br", "9b", 0.0275, 0.3449, 0.7627]], "relaxed_in": "r²SCAN+rVV10", "starting_structure": "a guess, made by putting other elements into another crystal's structure, and relaxing or resizing it with learned potentials"}, "ground_state": {"method": "r²SCAN+rVV10", "program": "dft", "energy_above_hull_meV_per_atom": 49, "magnetic_order": "ferromagnetic", "kind_of_order_is_decided_in_this_method": false}, "notes_on_the_results": {"notes": ["The gap of these bands, 0.14 eV, is well under HSE06's, 1.48, so their edges may be other states than the real ones, or have other shapes.", "The remaining notes are on the crystal's structure and ground state.", "Its Eu has a moment of about 6 μB, which marks it as trivalent, or nearly so. The real trivalent ion has no moment in its ground state, since its orbital moment, which is left out here, cancels its spin. r²SCAN+rVV10 also puts its one empty majority-spin 4f level at or just above the Fermi level, which closes any real gap or makes it far too narrow.", "The magnetic order is undecided, since the lowest states are too close to rank with confidence. The spins lie 7.2 Å or more apart and hardly couple, so they would be paramagnetic at all but the lowest temperatures.", "A distortion to a lower symmetry strains the crystal by up to 1.5% and shifts atoms by up to 0.05 Å, which is averaged out in the structure that is given."], "on_the_method": {"known_error": "We have no test on magnets or on bands as narrow as its electrons', whose masses depend strongly on the functional, and whose real carriers often hop as small polarons."}}, "run_times": {"this_property": ["r²SCAN+rVV10 single point with band energies, 6 runs (10 atoms, 150 k-points, spin-polarised): from 25 s (bands at 303 k-points) to 1.8 min (bands at 320 k-points) on 16 vCPUs, summing to 5.5 min.", "BoltzTraP2, band interpolation and Boltzmann transport (10 atoms, 11 bands, 615 irreducible k-points): 10 s on 4 vCPUs (Intel Xeon).", "Together these used 88 vCPU-minutes."]}}